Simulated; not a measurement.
{"formula": "Sr(NO3)2", "space_group": "Pa-3", "property": "the electronic and static permittivities, Born charges and optical vibrations at Γ", "method": {"name": "the dielectric response, starting from the crystal as relaxed in r²SCAN0", "program": "our DFT code", "run_in": "r²SCAN0", "as_run": ["Our DFT code calculated the response to a field and the vibrations at Γ by perturbation theory in r²SCAN0, for the relaxed crystal."], "by_quantity": ["birefringence: r²SCAN0, of the electrons alone, at long wavelengths; in size", "refractive index: r²SCAN0, of the electrons alone, at long wavelengths"], "in_general": "Perturbation theory gives the electronic permittivity and, except in most magnets, the Born charges. Where it can't take the ground state's functional, another stands in. Harmonic vibrations give the ions' part. Against measurements, r²SCAN's electronic permittivity was typically 5% off (HSE06's 2%), at worst 31% high or 66% low, and the top frequency 3%. Across 120 crystals, r²SCAN's static permittivity was typically 4% off below 20, and 21% above. Our DFT code gives the electrons' response and force constants. A repeat uses VASP. Our own scripts take slopes where runs give only forces or Berry phases, impose symmetry and sum rules, find the modes, and apply Gonze and Lee's formulas."}, "notes": ["Our DFT code calculated the response to a field and the vibrations at Γ by perturbation theory in r²SCAN0, for the relaxed crystal."], "structure": {"cell": {"a": 7.74}, "sites": [["Sr", "4a", 0, 0, 0], ["N", "8c", 0.3411, 0.3411, 0.3411], ["O", "24d", 0.0287, 0.7294, 0.7816]], "relaxed_in": "r²SCAN0", "starting_structure": "a measured one from the Crystallography Open Database"}, "values": {"electronic_permittivity": 2.36, "static_permittivity": 5.5, "refractive_index": 1.535, "birefringence": 0, "lowest_optical_vibration_at_Γ_in_cm⁻¹": 61, "highest_vibration_at_Γ_without_the_longitudinal_shift_in_cm⁻¹": 1554, "highest_vibration_at_Γ_with_the_longitudinal_shift_in_cm⁻¹": 1576}, "notes_on_the_results": {"notes": ["Electronic permittivity ε∞, with the ions held: 2.36. Well below the gap and above the vibrations, the mean gives a refractive index of 1.535.", "Born charges in e, as means over directions: Sr +2.46 (principal values +2.09, +2.65 and +2.65), N +2.08 (principal values +0.33, +2.95 and +2.95), O −1.10 (principal values −1.94, −1.00 and −0.38).", "Static permittivity, with the ions free and the cell held: 5.45. Of the 3.10 that the ions add to the mean, 1.34 comes from the vibration at 164 cm⁻¹ (kinetic energy 51% O, 37% Sr and 13% N) and 1.10 from that at 114 cm⁻¹ (49% O, 39% Sr and 12% N). The lowest vibration that adds 0.1 or more is at 61 cm⁻¹ (50% O and 40% Sr), and adds 0.15. The polar vibrations' mean frequency, weighted by what each adds and taken over inverse squares, is 129 cm⁻¹.", "Optical vibrations at Γ, without the longitudinal shift, run from 61 to 1554 cm⁻¹, and number 105. The lowest one's kinetic energy is 50% O and 40% Sr, and the highest one's 71% N and 29% O. With the field that a long polar wave brings, the highest frequency in any direction is 1576 cm⁻¹."]}, "run_times": {"this_calculation": ["Our DFT code, r²SCAN0 DFPT Γ-point phonons with their ground state (36 atoms, 3×3×3 k-mesh): 26 min on 32 vCPUs (Intel Xeon).", "Our DFT code, r²SCAN0 single point (36 atoms, 2×2×2 k-mesh): 43 s on 16 vCPUs (Intel Xeon).", "Our DFT code, r²SCAN0 DFPT permittivity and Born charges with their ground state (36 atoms, 2×2×2 k-mesh): 3.2 min on 16 vCPUs (AMD EPYC).", "Together these used 15 vCPU-hours."]}}